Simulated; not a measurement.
{"property": "adsorption energy", "adsorbate": "MeCHO", "adsorbate_name": "acetaldehyde", "adsorbate_formula": "C2H4O", "surface": "bare α-MoO₃(010)", "series": ["Adsorption of aldehydes and ketones on bare α-MoO₃(010), changing the groups on the carbonyl", "Adsorption of MeCHO on bare oxides, changing the oxide"], "definition": "The energy of the slab with one adsorbate, less those of the relaxed clean slab and the free adsorbate, so that a negative one means binding. It has no zero-point, thermal or spin–orbit term.", "method": "Plane-wave PAW DFT, with a dipole correction and Gaussian smearing of 0.01 eV, extrapolated to none. r²SCAN+rVV10 relaxed the slabs at a cutoff of 570 eV with a shifted 2×2 mesh. rev-vdW-DF2, RPBE-D3, HSE06-D3 and ωB97M-V are self-consistent single points on those structures, at 510 eV (570 for ωB97M-V). D3 is the dftd3 library's, with zero damping for RPBE and Becke–Johnson damping for HSE06. The free adsorbate is in a box, at Γ. The DFT code's cutoffs are the middle of a smooth edge, and its single points have its search for lower electronic states. The slab's runs have no spin, and that with the adsorbate was tested for a magnetic state.", "slab": "The slab was cut from the bulk crystal, with one double layer of octahedra, of which the lower Mo and two in three of their O are held. Its cell has 54 O and 18 Mo, and one adsorbate on one side, which is 0.77 per nm².", "search": "The learned potential PET-MAD with D3 proposed poses from 80 starts and 48 further moves, and a second search proposed other sites for a product. DFT took a few steps in 10 trials, and went on to relax 4. The search was for the whole molecule, and didn't look for its reactions, whose products may lie much lower. Starts were put in contact, so a barrier may lie between the gas and a structure here.", "known_errors": "Against 25 measured energies of small molecules on bare MgO, TiO₂ and ZnO, r²SCAN+rVV10 passed our check. It missed them by 0.12 eV on average (20% of their mean), always binding too strongly, and changes between like cases by 0.08 eV (23%). The other methods' errors in the energies were 9% in rev-vdW-DF2, 17% in RPBE-D3, 24% in HSE06-D3 and 19% in ωB97M-V. In 76 adsorptions of molecules on silicon and, less often, its oxide and nitride, mostly weak ones, the mean differences from our values corrected to CCSD(T) were 8% (0.05 eV) for r²SCAN+rVV10, 10% for rev-vdW-DF2, 12% for ωB97M-V, 15% for RPBE-D3 and 17% for HSE06-D3. In 70 random cases, two searches that were at least as thorough as this one differed by over 0.05 eV in five (by up to 1.2 eV, or about 50%), and in a sixth only one of them found a minimum with the molecule whole. So a lower structure is missed in a few per cent or more. In 25 cases, 1.3 to 2 times the area moved the energy by 0.02 eV on average (1%), and 0.19 at most. In 27 cases on nine crystalline faces, a slab half as thick again moved it by 0.01 eV on average (1%) and 0.08 at most, but on rutile TiO₂(110) the thickness moved it by up to 0.3 eV (12%).", "notes": ["The face's indices are those of the setting Pbnm. The slab is one sheet, which is too thin for a step that removes Mo."], "adsorption_energy_eV": {"r²SCAN+rVV10": -0.5, "rev-vdW-DF2": -0.35, "RPBE-D3": -0.29, "HSE06-D3": -0.36, "ωB97M-V": -0.47}, "agreement": "The 5 functionals agree on the sign. They span 0.21 eV, or 42% of r²SCAN+rVV10's value.", "lower_product_from_another_start": {"about": "So in r²SCAN+rVV10 the whole adsorbate is at best metastable. The barrier to this wasn't calculated and may be high, and other products may lie lower.", "binding": "1 of its C is bonded to 1 O of the surface. It has rearranged. Within the adsorbate 1 C–H bond opened and 1 O–H bond formed.", "energy_from_the_same_zero_eV": {"r²SCAN+rVV10": -1.22, "rev-vdW-DF2": -0.97, "RPBE-D3": -0.57, "HSE06-D3": -1.36, "ωB97M-V": -1.09}}, "log10_of_the_desorption_rate_per_s": {"about": "Only an estimate, which takes the binding energy for the barrier. Its prefactor of 1e16 per second is assumed, and could be off by two or three powers of ten. Each 0.1 eV of error in the energy is about another, and r²SCAN+rVV10 mostly binds too strongly, so the true rate is probably higher, and may lie outside the range. A reaction may come first.", "150 °C": {"r²SCAN+rVV10": 10, "range_over_the_functionals": [10, 13]}, "300 °C": {"r²SCAN+rVV10": 12, "range_over_the_functionals": [12, 13]}}, "in_r²SCAN+rVV10": {"geometry": {"about": "A bond here is a distance within 0.4 Å of the sum of two covalent radii, or 0.3 Å with H.", "binding": "No atom of it is within bonding distance of the surface, and it has no ordinary hydrogen bond.", "pair_that_comes_nearest_to_a_bond_ang": {"adsorbate O to surface Mo": 3.2}, "height_of_its_lowest_O_over_the_outermost_O_ang": 0.27, "its_most_changed_bonds_free_and_adsorbed_ang": {"C–C": [[1.495, 1.486]], "C–O": [[1.203, 1.21]], "C–H": [[1.114, 1.109], [1.093, 1.094], [1.093, 1.094], [1.087, 1.086]]}, "largest_move_in_the_slab_but_for_H_ang": {"O": 0.15}, "shortest_distance_to_its_periodic_images_ang": 8.61}, "parts_of_the_energy_eV": {"straining_the_slab": 0.07, "straining_the_adsorbate": 0.01, "joining_the_two_in_those_shapes": -0.58}, "rVV10's_term_within_the_whole_eV": -0.22, "bader_charges_e": {"net_on_the_adsorbate's_atoms": 0.04}, "dipole_of_the_free_adsorbate_debye": 2.85, "shift_of_the_vacuum_level_on_adsorption_eV": -0.83, "other_relaxed_structures": [{"binding": "Its O is bonded to 1 Mo of the surface; 1 of its C is bonded to 1 O of the surface.", "closest_bonds": ["adsorbate O (which had bonds to 1 C) to surface Mo (which had bonds to 6 O), 1.93 Å", "adsorbate C (which had bonds to 1 C, 1 H and 1 O) to surface O (which had bonds to 1 Mo), 1.41 Å"], "energy_from_the_same_zero_eV": -0.45}], "structure": {"about": "In Å, from the slab's nearest atom, with z along the outward normal.", "cell_ang": [[11.036, 0.0, 0.0], [0.0, 11.71, 0.0], [0.0, 0.0, 27.0]], "adsorbate": ["C -1.97 -1.14 2.46", "C -1.96 -2.22 1.45", "O -1.95 -2.04 0.25", "H -1.94 -0.16 2.00", "H -1.11 -1.27 3.13", "H -2.86 -1.25 3.09", "H -1.97 -3.26 1.84"], "nearest_atoms_of_the_slab": ["O 0.00 0.00 0.00", "O -3.92 -4.05 -0.02", "O -3.89 0.00 0.00", "O 0.02 -4.04 -0.02", "O -3.83 -2.08 -1.86", "O -0.07 -2.08 -1.86", "O -1.95 -0.21 -2.16", "O -1.95 -4.11 -2.18", "Mo -3.79 -3.81 -1.67", "Mo -0.10 -3.81 -1.67", "Mo -3.79 0.09 -1.66", "Mo -0.10 0.09 -1.66"]}}, "orbital_levels_from_the_vacuum_eV": {"about": "A thin slab's edges differ from a thick crystal's, and may be those of either face. An empty level within 1.2 eV of the vacuum is left out.", "r²SCAN+rVV10": {"clean_slab_over_the_whole_zone": {"highest_filled": -8.9, "lowest_empty": -6.58}, "free_adsorbate": {"highest_filled": -6.19, "lowest_empty": -1.66}, "clean_slab_on_the_mesh": {"highest_filled": -9.01, "lowest_empty": -6.4}, "with_the_adsorbate_on_the_mesh": {"highest_filled": -6.7, "lowest_empty": -5.57, "shares_of_those_on_the_adsorbate": [0.95, 0.0]}}, "HSE06": {"clean_slab_over_the_whole_zone": {"highest_filled": -9.62, "lowest_empty": -6.35}, "free_adsorbate": {"highest_filled": -7.13}, "clean_slab_on_the_mesh": {"highest_filled": -9.74, "lowest_empty": -6.15}, "with_the_adsorbate_on_the_mesh": {"highest_filled": -7.53, "lowest_empty": -5.33, "shares_of_those_on_the_adsorbate": [0.95, 0.0]}}}, "runs_below": "They are those on the slab with its adsorbate, and any that ran out of memory. The references' had like inputs, and are left out with their warnings. The first steps were stopped after six on purpose, which the DFT code can call a failure.", "run_times": ["search for poses with the learned potential PET-MAD-S 1.6.0 and D3 (79 atoms): 1,036 s on 16 vCPUs (AMD EPYC).", "r²SCAN+rVV10 first steps from several poses in the DFT code, 3 runs (79 atoms): 428 to 907 s each on 8 vCPUs (AMD EPYC, Intel Xeon).", "r²SCAN+rVV10 relaxation, 4 runs (79 atoms): 596 to 1,424 s each on 8 vCPUs (AMD EPYC, Intel Xeon).", "relaxations with a learned potential, and not DFT (79 atoms): 33 s on one shared H100.", "r²SCAN+rVV10 single point, 4 runs (79 atoms): 294 to 1,881 s each on 8 vCPUs (AMD EPYC, Intel Xeon).", "rev-vdW-DF2 and RPBE single points, 2 runs (79 atoms): 93 to 1,041 s each on 8 vCPUs (AMD EPYC, Intel Xeon).", "HSE06 single point (79 atoms): 816 s on 8 vCPUs (AMD EPYC).", "run in the DFT code that needed more memory: 1,645 s on 8 vCPUs (Intel Xeon).", "ωB97M-V single point (79 atoms): 2,293 s on 16 vCPUs (Intel Xeon).", "HSE06 single point (79 atoms): 1,451 s on 16 vCPUs (AMD EPYC).", "run in the DFT code that needed more memory: 6,488 s on 16 vCPUs (Intel Xeon).", "ωB97M-V single point (79 atoms): 3,219 s on 32 vCPUs (AMD EPYC)."]}